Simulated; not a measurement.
{"formula": "Zn2GeO4", "space_group": "R-3", "property": "formation and cohesive energy", "units": {"formation energy": "eV per atom", "cohesive energy": "eV per atom"}, "notes": ["The measured volume is a single paper's, mostly at room temperature, and other papers' can differ from it by 1 or 2%.", "These energies are for 0 K, without zero-point motion, and without spin–orbit coupling unless their method names it.", "The starting structure is a measured one from the Crystallography Open Database, with 42 atoms in the primitive cell.", "A method without structure_from relaxed the crystal itself. Its time sums all of its runs on this crystal, with any search of magnetic orders. A method with structure_from starts from that ground state, whose runs its time leaves out, and so does one with relaxed_again_from, which then relaxes the crystal by its own method. Runs on elements and free atoms, which many crystals share, are mostly left out too. Machines differ, so like runs' times can differ severalfold. K-points are counted before symmetry."], "calculated": {"the local density approximation": [{"method": "LDA", "program": "our DFT code", "notes": ["Its PAW files were made for PBE, and in tests two programs' LDA formation energies typically differed by 0.01 eV per atom, and by 0.02 in oxides."], "values": {"formation energy": -1.817}, "volume_above_measured_percent": -4.5, "vCPU_hours": 0.4, "longest_run": "Our DFT code, LDA relaxation (42 atoms, 3×3×3 k-mesh, 5 steps): 22 s on 16 vCPUs (Intel Xeon)"}], "GGAs": [{"method": "BLYP", "program": "our DFT code", "values": {"formation energy": -1.619}, "volume_above_measured_percent": 6.2, "vCPU_hours": 0.34, "longest_run": "Our DFT code, BLYP single point (42 atoms, 4×4×4 k-mesh): 16 s on 16 vCPUs (AMD EPYC)"}, {"method": "PBE", "program": "VASP 6.6.1", "values": {"formation energy": -1.548}, "volume_above_measured_percent": 3.4}, {"method": "PBE", "program": "our DFT code", "values": {"formation energy": -1.549}, "volume_above_measured_percent": 3.3, "vCPU_hours": 0.37, "longest_run": "Our DFT code, PBE single point with band energies (42 atoms, 3×3×3 k-mesh, bands at 47 k-points): 22 s on 16 vCPUs (AMD EPYC)"}, {"method": "PBEsol", "program": "our DFT code", "values": {"formation energy": -1.601}, "volume_above_measured_percent": -0.8, "vCPU_hours": 0.43, "longest_run": "Our DFT code, PBEsol single point (42 atoms, 80 k-points): 20 s on 16 vCPUs (Intel Xeon)"}, {"method": "PBEsol", "program": "VASP 6.6.1", "values": {"formation energy": -1.609}, "volume_above_measured_percent": -0.9}, {"method": "revPBE", "program": "our DFT code", "values": {"formation energy": -1.438}, "volume_above_measured_percent": 5.9, "vCPU_hours": 0.4, "longest_run": "Our DFT code, revPBE relaxation (42 atoms, 3×3×3 k-mesh, 5 steps): 23 s on 16 vCPUs (Intel Xeon)"}, {"method": "RPBE", "program": "our DFT code", "values": {"formation energy": -1.436}, "volume_above_measured_percent": 6.8, "vCPU_hours": 0.39, "longest_run": "Our DFT code, RPBE relaxation (42 atoms, 3×3×3 k-mesh, 5 steps): 25 s on 16 vCPUs (Intel Xeon)"}], "GGAs with dispersion forces": [{"method": "BEEF-vdW", "program": "VASP 6.6.1", "values": {"formation energy": -1.568}, "volume_above_measured_percent": 4.5}, {"method": "optB86b-vdW", "program": "VASP 6.6.1", "values": {"formation energy": -1.664}, "volume_above_measured_percent": 0.7}, {"method": "optB88-vdW", "program": "VASP 6.6.1", "values": {"formation energy": -1.716}, "volume_above_measured_percent": 1.7}, {"method": "PBE+D3", "program": "our DFT code", "values": {"formation energy": -1.557}, "volume_above_measured_percent": 1.3, "vCPU_hours": 0.43, "longest_run": "Our DFT code, PBE+D3 single point (42 atoms, 3×3×3 k-mesh, spin-polarised): 21 s on 16 vCPUs (Intel Xeon)"}, {"method": "rev-vdW-DF2", "program": "VASP 6.6.1", "values": {"formation energy": -1.655}, "volume_above_measured_percent": 1.1}, {"method": "revPBE+D3", "program": "our DFT code", "values": {"formation energy": -1.451}, "volume_above_measured_percent": 1.8, "vCPU_hours": 0.53, "longest_run": "Our DFT code, revPBE+D3 single point with band energies (42 atoms, 3×3×3 k-mesh, bands at 47 k-points): 58 s on 16 vCPUs (Intel Xeon)"}, {"method": "rVV10", "program": "VASP 6.6.1", "values": {"formation energy": -1.653}, "volume_above_measured_percent": 3.8}, {"method": "vdW-DF-cx", "program": "VASP 6.6.1", "values": {"formation energy": -1.618}, "volume_above_measured_percent": -0.3}, {"method": "vdW-DF2", "program": "VASP 6.6.1", "values": {"formation energy": -1.708}, "volume_above_measured_percent": 8.3}, {"method": "vdW-DF3-opt2", "program": "VASP 6.6.1", "values": {"formation energy": -1.683}, "volume_above_measured_percent": 0.6}], "meta-GGAs": [{"method": "LAK", "program": "VASP 6.6.1", "values": {"formation energy": -1.833}, "volume_above_measured_percent": 2.1}, {"method": "MS2", "program": "VASP 6.6.1", "values": {"formation energy": -1.586}, "volume_above_measured_percent": -0.8}, {"method": "revTPSS", "program": "VASP 6.6.1", "notes": ["In our tests this functional took one or more elements, which it isn't run on, to energies that seem too low by over 0.1 eV per atom. A compound could do the same."], "values": {"formation energy": -1.502}, "volume_above_measured_percent": 1.8}, {"method": "r²SCAN", "program": "our DFT code", "values": {"formation energy": -1.745, "cohesive energy": 4.34}, "volume_above_measured_percent": -1.0, "vCPU_hours": 0.42, "longest_run": "Our DFT code, r²SCAN single point with band energies (42 atoms, 3×3×3 k-mesh, bands at 47 k-points): 23 s on 16 vCPUs (AMD EPYC)"}, {"method": "r²SCAN", "program": "VASP 6.6.1", "values": {"formation energy": -1.733, "cohesive energy": 4.31}, "volume_above_measured_percent": -0.5}, {"method": "r²SCAN", "program": "ABINIT 10.8.3", "notes": ["With this program's PAW files, the formation energies of some oxides, nitrides and fluorides lay 0.04 to 0.07 eV per atom from another program's in tests."], "values": {"formation energy": -1.718}, "volume_above_measured_percent": -0.6}, {"method": "r²SCAN+D3", "program": "our DFT code", "values": {"formation energy": -1.749}, "volume_above_measured_percent": -1.8, "vCPU_hours": 0.58, "longest_run": "Our DFT code, r²SCAN+D3 single point with band energies (42 atoms, 3×3×3 k-mesh, bands at 47 k-points): 38 s on 16 vCPUs (AMD EPYC)"}, {"method": "r²SCAN+D4", "program": "our DFT code", "values": {"formation energy": -1.774}, "volume_above_measured_percent": -1.8, "vCPU_hours": 0.44, "longest_run": "Our DFT code, r²SCAN+D4 single point with band energies (42 atoms, 3×3×3 k-mesh, bands at 47 k-points): 25 s on 16 vCPUs (Intel Xeon)"}, {"method": "r²SCAN+rVV10", "program": "our DFT code", "values": {"formation energy": -1.771, "cohesive energy": 4.46}, "volume_above_measured_percent": -1.9, "vCPU_hours": 0.69, "longest_run": "Our DFT code, r²SCAN+rVV10 single point with band energies (42 atoms, 3×3×3 k-mesh, bands at 47 k-points): 40 s on 16 vCPUs (AMD EPYC)"}, {"method": "SCAN", "program": "VASP 6.6.1", "values": {"formation energy": -1.717}, "volume_above_measured_percent": -1.1}], "hybrid functionals": [{"method": "B3LYP", "program": "our DFT code", "values": {"formation energy": -1.761}, "volume_above_measured_percent": 2.4, "vCPU_hours": 2.4, "longest_run": "Our DFT code, B3LYP relaxation (42 atoms, 3×3×3 k-mesh, 6 steps): 3.1 min on 32 vCPUs (Intel Xeon)"}, {"method": "HSE06", "program": "our DFT code", "values": {"formation energy": -1.672}, "volume_above_measured_percent": 0.1, "vCPU_hours": 1.6, "H100_GPU_hours": 0.00086, "longest_run": "Our DFT code, HSE06 relaxation (42 atoms, 3×3×3 k-mesh, 5 steps): 95 s on 32 vCPUs (AMD EPYC)"}, {"method": "HSE06", "program": "VASP 6.6.1", "values": {"formation energy": -1.669}, "volume_above_measured_percent": 0.2}, {"method": "HSE06+D3", "program": "our DFT code", "values": {"formation energy": -1.664}, "volume_above_measured_percent": -1.8, "vCPU_hours": 1.6, "longest_run": "Our DFT code, HSE06+D3 relaxation (42 atoms, 3×3×3 k-mesh, 5 steps): 62 s on 32 vCPUs (AMD EPYC)"}, {"method": "HSEsol", "program": "our DFT code", "values": {"formation energy": -1.723}, "volume_above_measured_percent": -2.8, "vCPU_hours": 6.4, "longest_run": "Our DFT code, HSEsol relaxation (42 atoms, 3×3×3 k-mesh, 4 steps): 9.8 min on 32 vCPUs (Intel Xeon)"}, {"method": "PBE0", "program": "our DFT code", "values": {"formation energy": -1.679}, "volume_above_measured_percent": -0.1, "vCPU_hours": 1.4, "longest_run": "Our DFT code, PBE0 relaxation (42 atoms, 3×3×3 k-mesh, 4 steps): 71 s on 32 vCPUs (AMD EPYC)"}, {"method": "r²SCAN0", "program": "our DFT code", "values": {"formation energy": -1.816}, "volume_above_measured_percent": -2.4, "vCPU_hours": 1.7, "longest_run": "Our DFT code, r²SCAN0 single point (42 atoms, 3×3×3 k-mesh): 99 s on 16 vCPUs (Intel Xeon)"}, {"method": "r²SCANh", "program": "our DFT code", "values": {"formation energy": -1.775}, "volume_above_measured_percent": -1.6, "vCPU_hours": 2.3, "longest_run": "Our DFT code, r²SCANh relaxation (42 atoms, 3×3×3 k-mesh, 4 steps): 3.0 min on 32 vCPUs (Intel Xeon)"}]}, "without_a_value": [{"methods": ["AM05 in VASP"], "why": "It ran, and gave no value of this that we count. Its report says: Elemental O couldn't be calculated in AM05, so there is no formation energy."}, {"methods": ["r²SCAN-L in VASP"], "why": "Our set-up doesn't run it."}, {"methods": ["OFR2 in VASP"], "why": "Our set-up doesn't run it."}]}